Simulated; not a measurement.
{"formula": "Ag2CO3", "space_group": "P2_1/m", "property": "core-level shift in X-ray photoemission", "of": {"line": "C 1s", "reference": "graphite, in space group 194"}, "method": {"name": "r²SCAN without spin–orbit coupling, with a core electron taken out of one atom in a supercell of 72 atoms, and the valence electrons relaxed (ΔSCF). Our own script subtracts the reference crystal's result", "program": "VASP 6.6.1, with our DFT code and pydefect 0.10.1 for a charged supercell's images", "known_error": "In our tests on 16 lines of oxides with a gap, 11 shifts were 0.4 to 1.5 eV above the measured ones, by 1.1 on average, and the others, which were Ti's and those of the narrow-gap Bi₂O₂Se, were up to 0.8 below them."}, "notes": ["The hole leaves the supercell charged. The screening part includes a correction of +0.51 eV for its periodic images, with the electrons' permittivity of 3.8 to 4.5 that our DFT code gives in r²SCAN.", "Counted from the valence band's top, as the known error's measurements of such crystals are too, a shift tells as much of that top as of the atom's charge. Counted from the Fermi level, as most spectra are, the line would lie higher by up to that top's real distance from the conduction band. The top is r²SCAN's, whose error differs between kinds of state, so a small shift between two crystals with unlike tops may be the functional's.", "A positive shift is a higher binding energy than the reference's. The initial-state part is from the level's depth in the ground state, and the screening part is positive where the hole is screened less well than in the reference. Satellites, vibrations and surfaces are left out.", "The level's depth is from the crystal's own cell, and the screening part from two runs of the supercell with the same settings, with the hole and without. There the hole's atom is a species of its own, and the others may have softer PAW files.", "The reference was calculated at its measured structure.", "The remaining notes are on the crystal's structure and ground state.", "r²SCAN puts Cu's and Ag's filled d levels too high, so such a compound's gap is typically 0.8 to 1.5 eV too narrow, and can close."], "structure": {"cell": {"a": 3.181, "b": 9.642, "c": 4.904, "beta": 93.62}, "sites": [["Ag", "4f", 0.236, 0.0716, 0.2007], ["C", "2e", 0.797, 0.25, 0.7148], ["O", "2e", 0.9738, 0.25, 0.9603], ["O", "4f", 0.2906, 0.6348, 0.4068]], "relaxed_in": "r²SCAN", "starting_structure": "a measured one from the Crystallography Open Database"}, "values": {"binding_energy_from_the_valence_band_top_eV": 288.42, "binding_energy_shift_eV": 4.02, "initial_state_part_eV": 2.89, "screening_part_eV": 1.12, "counted_from": "the valence band's top", "reference_counted_from": "the Fermi level"}, "ground_state": {"method": "r²SCAN", "program": "our DFT code", "energy_above_hull_meV_per_atom": 0, "magnetic_order": "none"}, "run_times": {"this_property": ["Our DFT code, r²SCAN DFPT permittivity and Born charges with their ground state (12 atoms, 210 k-points, 480-point k-mesh for the field's response in a reduced basis): 2.5 min on 16 vCPUs (AMD EPYC).", "pydefect, image-charge correction: 2 s on 4 vCPUs (AMD EPYC).", "Its runs, timed or not, include those on its reference."]}}